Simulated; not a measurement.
{"formula": "Ti6PtSn", "space_group": "Pm-3", "property": "Mössbauer parameters", "of": {"nucleus": "119Sn"}, "method": {"name": "r²SCAN", "program": "dft", "known_error": "In our tests its isomer shifts missed 27 measured ones by 0.12 mm/s on average, and its splittings were typically a quarter off, and too large for tin(II)."}, "notes": ["The parameters are for atoms at rest. Velocities are for the γ ray of 23.87 keV.", "The hyperfine field rests on the calculated magnetic order, leaves out its orbital and dipolar parts, and isn't given as a value. At Sb in Pd₂MnSb it was 15% too large (Phys. Rev. C 13, OSTI 7362589).", "The isomer shift is against CaSnO₃ or SnO₂, from the density at the nucleus by a straight line that is fitted to the measured shifts of 27 sites. How well it ranks similar crystals hasn't been tested.", "The values leave out spin–orbit coupling."], "caution": "The crystal's structure or ground state is in some doubt; see the notes after the results.", "structure": {"cell": {"a": 5.119}, "sites": [["Ti", "6f", 0.2396, 0, 0.5], ["Pt", "1a", 0, 0, 0], ["Sn", "1b", 0.5, 0.5, 0.5]], "relaxed_in": "r²SCAN", "starting_structure": "a calculated one from the Open Quantum Materials Database"}, "values": {"sites": {"Sn": {"isomer_shift_mm_per_s": 1.57, "quadrupole_splitting_mm_per_s": 0, "contact_hyperfine_field_T": null}}}, "ground_state": {"method": "r²SCAN", "program": "dft", "energy_above_hull_meV_per_atom": 24, "magnetic_order": "ferromagnetic", "kind_of_order_is_decided_in_this_method": false}, "notes_on_the_results": {"notes": ["At Sn the calculation gives a contact hyperfine field of −6.7 T, counted as positive along the crystal's net spin moment.", "By Löwdin's projections, Sn's valence shell holds 1.36 s and 3.45 p electrons. These counts move charge from anions to cations, so they compare only between sites with like neighbours, and to about 0.03 electron. In a few test crystals an s electron was worth about +3.6 mm/s of shift, and a p electron −0.4.", "The remaining notes are on the crystal's structure and ground state.", "The magnetic order is undecided, since the lowest states are too close to rank with confidence. DFT often gives a metal weak moments that the real one lacks, so this one's may not be real."]}, "run_times": {"this_property": ["r²SCAN single point with electric field gradients, 2 runs (8 atoms, spin-polarised): 27 s (1,372 k-points) and 49 s (3,456 k-points) on 16 vCPUs (AMD EPYC).", "r²SCAN single point (8 atoms, 686 k-points, spin-polarised): 53 s on 4 vCPUs (AMD EPYC).", "Together these used 24 vCPU-minutes."]}}